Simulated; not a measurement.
{"material": "amorphous SiO₂/largely crystalline HfO₂ with an oxide layer of 75% Li and 25% Ga", "family": "dipole layers between amorphous silica and largely crystalline hafnia", "design": {"dopant": "Li", "codopant": "Ga", "share": 25}, "added_cations_1e14_per_cm2": {"Ga": 1.81, "Li": 5.44}, "method": "Learned potentials made this structure. NEP89 quenched the two films, and PET-MAD relaxed them, and then, with every mass set to 25 u, melted the middle of the stack at 5000 K, held it at 3200 K for 4.5 ps, cooled it to 1400 K in 9 ps and then to 100 K, and relaxed it. r²SCAN at 500 eV (PAW, Γ point, dipole correction) then relaxed it for up to 12 steps, towards 0.12 eV/Å. Atoms tagged 0 stayed where the potentials put them, and those tagged 2 moved as one body. The undoped stacks' and crystalline oxides' values were calculated beforehand in the DFT code, with the same PAW files. A threshold shift is the vacuum step of a blank, which is the same stack with a layer of HfO₂, less this stack's.", "check_against_measurements": "This method missed its check: for six elements, differences between mean shifts were 0.32 V off, where 0.25 was allowed and predicting no change gives 0.44. That supports a large change's direction, and not its size. The other quantities are unchecked. No measured shift was compared for Ga. No measured shift was compared for Li.", "limits": "There is no silicon channel, gate metal or fixed charge, and the layer was put at the interface by hand. The potentials have no explicit long-range electrostatics. PET-MAD's energies favour large dipoles more than r²SCAN's do, so it probably exaggerates differences between layers. The slab's free faces can set its gap. The melt's height is fixed by an assumed volume for each oxide, which the added thickness mostly repeats.", "note": "This is one small glass. Its step scatters from glass to glass by 0.6 to 1.2 V, depending on the layer, so only the mean of many is a prediction. A state's shares are as the DFT code divides it among the atoms, and another division would give other shares.", "zero_of_the_shifts": "The blank only adds HfO₂ to HfO₂, which should shift nothing, yet its vacuum step lies 0.26 ± 0.05 V from that of the stack with no layer, for an unknown cause. So the zero of these shifts is unsure by about that much, and those from the blank were mostly more negative than the measured ones.", "threshold_shift_of_all_cells_V": {"mean": -0.715, "standard_error": 0.075, "cells": 126, "mean_from_the_stack_with_no_layer": -0.449}, "r2SCAN": {"vacuum_step_hafnia_less_silica_eV": -1.595, "slab_gap_eV": 3.44, "highest_filled_state_shares": {"O": 0.94, "Si": 0.04, "Hf": 0.0, "Li": 0.01, "Ga": 0.0}, "lowest_empty_state_shares": {"O": 0.39, "Si": 0.0, "Hf": 0.61, "Li": 0.0, "Ga": 0.0}, "threshold_shift_V": -0.26, "largest_force_left_eV_per_angstrom": 0.11, "dopants": {"Ga": {"effective_coordination_number": 3.94, "oxygen_bond_angstrom": 1.838, "share_of_its_oxygens_on_Si": 0.57, "share_of_its_oxygens_on_Hf": 0.43}, "Li": {"effective_coordination_number": 3.22, "oxygen_bond_angstrom": 1.993, "share_of_its_oxygens_on_Si": 0.47, "share_of_its_oxygens_on_Hf": 0.58}}, "Si_O_Si_bridges": 42, "oxygens_on_one_Si": 12, "O_O_bonds": 0}, "structure_from_the_learned_potentials": {"cell_angstrom": [10.5, 10.5, 28.0], "elements": "O O O O O O O O O O Si O O Si O Si O Si Si Si O O Si O Si Si O O O O O O O O O Si Si Si Si O O O O Si Si Si Si O O O O O O Si O Si Si Si O Si Si O O O Si O O O O O O O Hf O O Hf O O O Hf Hf O Hf O Hf Hf Hf Hf O Hf O O Hf O O O Hf Hf Hf O O O O O O O O O O O O Hf Hf O Hf Hf O O O Hf O O Hf O O O O O Hf O O O O O O Hf O O Hf O O O O Hf Li Li O O O O Ga Li O Li Li Li Ga O", "tags": "00000010100110011001011100111000000101111111001101010010101110101011111111121122221111221121212211222221111222121122121111112121212212212211222211111111111111", "positions_angstrom": [[5.554, 1.892, 6.405], [6.562, 4.452, 5.897], [10.26, 9.547, 7.843], [0.335, 1.472, 8.962], [4.855, 10.169, 7.77], [3.696, 0.195, 5.429], [8.118, 3.109, 8.794], [0.95, 10.071, 5.516], [1.477, 9.186, 12.836], [6.982, 8.707, 7.871], [5.445, 3.518, 6.7], [6.432, 1.5, 10.058], [4.509, 0.669, 11.63], [2.313, 3.588, 6.333], [0.058, 5.784, 8.108], [4.175, 6.464, 9.726], [5.196, 5.778, 13.211], [0.138, 5.9, 6.494], [1.889, 1.726, 8.565], [8.327, 4.037, 11.737], [4.656, 7.613, 8.675], [2.714, 5.9, 9.2], [2.357, 8.817, 14.12], [7.082, 0.196, 12.205], [2.177, 0.62, 5.889], [10.296, 10.442, 9.171], [1.778, 4.8, 12.947], [1.835, 1.001, 11.923], [8.597, 9.249, 13.666], [8.821, 9.131, 5.812], [3.919, 3.954, 6.242], [5.776, 3.847, 8.29], [0.394, 7.495, 6.144], [2.238, 0.575, 7.498], [6.264, 9.827, 5.629], [4.518, 7.163, 12.74], [7.304, 8.705, 6.257], [3.212, 1.594, 11.377], [1.114, 5.481, 9.48], [3.406, 9.864, 14.689], [8.754, 0.432, 9.54], [5.477, 5.491, 9.941], [3.918, 7.06, 11.24], [2.491, 3.434, 13.592], [7.601, 5.665, 6.34], [6.919, 4.729, 9.094], [8.454, 0.261, 13.139], [5.546, 8.377, 12.952], [7.612, 5.646, 7.962], [0.351, 6.67, 13.472], [9.173, 5.46, 5.893], [9.926, 0.464, 12.403], [2.057, 3.175, 7.881], [10.387, 9.056, 6.3], [0.568, 9.722, 10.385], [5.102, 0.3, 6.286], [8.002, 1.873, 9.819], [5.566, 8.991, 8.636], [0.796, 4.019, 9.961], [0.793, 10.286, 11.901], [5.97, 0.287, 11.039], [7.103, 7.134, 5.803], [8.554, 2.506, 11.248], [1.957, 2.213, 5.467], [0.452, 5.632, 12.252], [1.336, 4.87, 5.983], [5.834, 9.437, 10.16], [7.194, 4.087, 12.905], [3.408, 2.922, 12.333], [0.689, 6.38, 10.832], [2.968, 1.73, 9.782], [9.714, 4.585, 12.341], [4.792, 3.144, 16.08], [4.461, 10.079, 17.435], [8.193, 6.853, 18.889], [1.203, 7.129, 21.038], [0.519, 4.68, 15.589], [8.18, 4.382, 18.094], [8.203, 5.763, 22.514], [9.954, 4.464, 22.143], [4.706, 1.88, 21.041], [4.706, 5.76, 22.51], [9.832, 5.472, 18.42], [8.231, 1.387, 18.806], [1.171, 3.02, 16.431], [1.673, 6.032, 14.82], [6.452, 9.713, 22.14], [6.456, 4.467, 22.141], [1.421, 2.471, 14.332], [6.384, 0.534, 18.454], [6.452, 8.24, 20.748], [1.205, 4.394, 18.105], [1.202, 1.878, 21.043], [1.17, 6.943, 18.921], [1.202, 8.569, 22.564], [8.201, 0.511, 22.518], [7.951, 7.977, 16.918], [10.094, 0.562, 18.334], [9.951, 9.714, 22.141], [2.954, 2.99, 20.757], [9.954, 2.99, 20.755], [8.2, 8.57, 22.56], [4.707, 3.32, 22.568], [2.993, 2.098, 16.853], [9.626, 9.33, 17.367], [4.616, 6.803, 18.957], [3.248, 4.174, 14.889], [4.7, 0.511, 22.513], [9.954, 8.24, 20.751], [2.953, 8.241, 20.751], [4.955, 1.807, 14.586], [8.203, 7.128, 21.036], [2.957, 5.615, 18.402], [6.579, 9.247, 15.536], [4.702, 7.128, 21.037], [2.954, 4.464, 22.143], [1.22, 1.697, 18.943], [1.204, 5.759, 22.512], [6.97, 9.211, 18.141], [6.406, 5.477, 18.406], [9.806, 6.814, 16.917], [2.463, 6.585, 16.729], [0.885, 8.127, 17.249], [4.605, 4.439, 17.829], [8.204, 3.321, 22.568], [7.67, 6.82, 14.719], [9.951, 5.711, 20.556], [4.715, 1.63, 19.031], [8.204, 1.878, 21.043], [6.383, 4.146, 15.547], [1.203, 3.318, 22.571], [2.946, 0.462, 20.557], [7.753, 4.928, 10.515], [2.953, 5.713, 20.557], [9.949, 0.462, 20.558], [2.993, 0.744, 18.395], [4.703, 8.568, 22.564], [6.45, 0.462, 20.557], [5.071, 0.055, 15.533], [1.54, 9.839, 18.041], [1.2, 0.51, 22.515], [6.455, 5.712, 20.554], [6.456, 2.991, 20.754], [2.952, 9.716, 22.142], [10.13, 2.159, 13.599], [5.214, 8.218, 17.804], [6.145, 1.608, 16.775], [8.372, 1.504, 14.121], [10.106, 1.902, 16.83], [3.182, 7.402, 13.742], [6.72, 5.359, 14.243], [6.839, 2.506, 14.069], [6.36, 6.774, 17.007], [9.99, 3.492, 8.816], [5.537, 4.644, 11.725], [8.19, 2.686, 17.067], [7.074, 8.359, 13.937], [1.348, 8.262, 15.272]]}, "structure_after_r2SCAN": {"cell_angstrom": [10.5, 10.5, 28.0], "elements": "O O O O O O O O O O Si O O Si O Si O Si Si Si O O Si O Si Si O O O O O O O O O Si Si Si Si O O O O Si Si Si Si O O O O O O Si O Si Si Si O Si Si O O O Si O O O O O O O Hf O O Hf O O O Hf Hf O Hf O Hf Hf Hf Hf O Hf O O Hf O O O Hf Hf Hf O O O O O O O O O O O O Hf Hf O Hf Hf O O O Hf O O Hf O O O O O Hf O O O O O O Hf O O Hf O O O O Hf Li Li O O O O Ga Li O Li Li Li Ga O", "tags": "00000010100110011001011100111000000101111111001101010010101110101011111111121122221111221121212211222221111222121122121111112121212212212211222211111111111111", "positions_angstrom": [[5.554, 1.892, 6.405], [6.562, 4.452, 5.897], [10.26, 9.547, 7.843], [0.335, 1.472, 8.962], [4.855, 10.169, 7.77], [3.696, 0.195, 5.429], [8.115, 3.108, 8.815], [0.95, 10.071, 5.516], [1.272, 9.028, 12.794], [6.982, 8.707, 7.871], [5.445, 3.518, 6.7], [6.401, 1.464, 10.023], [4.483, 0.63, 11.615], [2.313, 3.588, 6.333], [0.058, 5.784, 8.108], [4.139, 6.461, 9.7], [5.05, 5.72, 13.168], [0.138, 5.9, 6.494], [1.889, 1.726, 8.565], [8.221, 3.996, 11.757], [4.656, 7.613, 8.675], [2.686, 5.891, 9.164], [2.138, 8.673, 14.084], [7.015, 0.14, 12.198], [2.177, 0.62, 5.889], [10.296, 10.442, 9.171], [1.663, 4.727, 12.854], [1.815, 0.85, 11.922], [8.495, 9.163, 13.645], [8.821, 9.131, 5.812], [3.919, 3.954, 6.242], [5.776, 3.847, 8.29], [0.394, 7.495, 6.144], [2.238, 0.575, 7.498], [6.264, 9.827, 5.629], [4.366, 7.112, 12.723], [7.304, 8.705, 6.257], [3.16, 1.507, 11.372], [1.093, 5.477, 9.462], [3.142, 9.786, 14.596], [8.752, 0.434, 9.537], [5.441, 5.495, 9.928], [3.816, 7.037, 11.209], [2.325, 3.35, 13.508], [7.601, 5.665, 6.34], [6.919, 4.729, 9.094], [8.377, 0.183, 13.136], [5.37, 8.345, 12.96], [7.612, 5.646, 7.962], [0.214, 6.573, 13.414], [9.173, 5.46, 5.893], [9.844, 0.405, 12.382], [2.057, 3.175, 7.881], [10.387, 9.056, 6.3], [0.527, 9.668, 10.363], [5.102, 0.3, 6.286], [7.972, 1.853, 9.813], [5.566, 8.991, 8.636], [0.786, 4.02, 9.978], [0.703, 10.202, 11.888], [5.936, 0.265, 11.014], [7.103, 7.134, 5.803], [8.449, 2.465, 11.277], [1.957, 2.213, 5.467], [0.351, 5.568, 12.167], [1.336, 4.87, 5.983], [5.831, 9.402, 10.164], [7.084, 4.041, 12.919], [3.292, 2.856, 12.292], [0.608, 6.377, 10.788], [2.946, 1.692, 9.787], [9.629, 4.513, 12.31], [4.521, 2.994, 15.992], [4.152, 9.917, 17.281], [7.834, 6.639, 18.785], [0.827, 6.889, 20.928], [0.285, 4.525, 15.468], [7.838, 4.186, 17.978], [7.827, 5.523, 22.403], [9.577, 4.224, 22.032], [4.33, 1.64, 20.931], [4.33, 5.52, 22.4], [9.482, 5.278, 18.311], [7.879, 1.179, 18.703], [0.843, 2.842, 16.322], [1.489, 5.876, 14.766], [6.075, 9.472, 22.03], [6.08, 4.227, 22.03], [1.234, 2.384, 14.21], [6.031, 0.322, 18.355], [6.076, 8.0, 20.638], [0.86, 4.19, 17.991], [0.826, 1.638, 20.932], [0.802, 6.728, 18.824], [0.826, 8.329, 22.453], [7.825, 0.27, 22.407], [7.628, 7.809, 16.821], [9.744, 0.381, 18.212], [9.575, 9.474, 22.031], [2.578, 2.749, 20.646], [9.578, 2.75, 20.644], [7.824, 8.329, 22.45], [4.331, 3.08, 22.457], [2.673, 1.952, 16.746], [9.291, 9.143, 17.261], [4.257, 6.6, 18.85], [3.058, 4.087, 14.813], [4.324, 0.27, 22.402], [9.577, 7.999, 20.64], [2.577, 8.001, 20.64], [4.734, 1.689, 14.487], [7.827, 6.888, 20.925], [2.623, 5.387, 18.319], [6.392, 9.167, 15.457], [4.326, 6.888, 20.926], [2.578, 4.224, 22.033], [0.87, 1.494, 18.829], [0.828, 5.519, 22.401], [6.606, 9.0, 18.064], [6.069, 5.295, 18.276], [9.475, 6.622, 16.826], [2.163, 6.397, 16.682], [0.546, 7.935, 17.164], [4.274, 4.236, 17.748], [7.828, 3.081, 22.457], [7.458, 6.76, 14.708], [9.574, 5.471, 20.445], [4.348, 1.41, 18.926], [7.827, 1.637, 20.932], [6.113, 4.036, 15.521], [0.827, 3.078, 22.46], [2.57, 0.222, 20.446], [7.687, 4.908, 10.54], [2.577, 5.473, 20.446], [9.573, 0.222, 20.447], [2.645, 0.551, 18.249], [4.327, 8.328, 22.454], [6.074, 0.222, 20.446], [4.832, -0.083, 15.405], [1.19, 9.642, 17.951], [0.824, 0.269, 22.405], [6.079, 5.472, 20.443], [6.08, 2.751, 20.643], [2.576, 9.475, 22.031], [9.964, 2.152, 13.424], [4.858, 8.016, 17.672], [5.838, 1.456, 16.702], [8.271, 1.437, 14.104], [9.774, 1.733, 16.724], [3.023, 7.297, 13.716], [6.513, 5.277, 14.257], [6.674, 2.392, 13.998], [6.015, 6.6, 16.886], [9.99, 3.464, 8.822], [5.454, 4.625, 11.675], [7.826, 2.477, 16.949], [6.943, 8.306, 13.861], [1.149, 8.118, 15.242]]}, "run_times": ["melt and quench of 2 cells with the learned potential PET-MAD, 64 runs (158 atoms): 2,067 to 6,569 s each on 4 vCPUs (AMD EPYC, Intel Xeon).", "r²SCAN relaxation, 126 runs (158 atoms): 96 to 869 s each on 16 vCPUs (AMD EPYC, Intel Xeon).", "HSE06 single point, 4 runs (158 atoms): 362 to 880 s each on 16 vCPUs (AMD EPYC, Intel Xeon)."]}